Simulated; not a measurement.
{"formula": "EuSi2O2N2", "space_group": "P1", "property": "band gap", "method": {"name": "HSE06, without phonons or spin–orbit coupling", "program": "our DFT code", "known_error": "In our tests on three rock-salt chalcogenides of divalent europium, HSE06's gap was 1 to 1.5 eV narrower than the measured one, and we have no test on its other compounds."}, "notes": ["With divalent europium this gap depends on the code: VASP's is usually about 0.3 eV narrower than our DFT code's.", "HSE06 with spin–orbit coupling isn't set up here for magnets.", "The remaining notes are on the crystal's structure and ground state.", "r²SCAN can make the volume of a compound of divalent Eu 5% too small.", "r²SCAN puts europium's filled 4f states too high, so the real gap may be much wider than r²SCAN's.", "r²SCAN can choose the wrong magnetic order, or give one to a crystal that really has none."], "caution": "The crystal's structure or ground state is in some doubt; see the notes after the results.", "values": {"band_gap_eV": 2.66, "gap_type": "direct", "valence_top_at": "Γ", "conduction_bottom_at": "Γ", "least_direct_gap_eV": 2.66, "band_gap_with_spin_orbit_eV": null}, "structure": {"cell": {"a": 7.087, "b": 7.249, "c": 7.259, "alpha": 88.76, "beta": 84.85, "gamma": 75.92}, "sites": [["Eu", "1a", 0, 0, 0], ["Eu", "1a", 0.0115, 0.0106, 0.5097], ["Eu", "1a", 0.4768, 0.1058, 0.2522], ["Eu", "1a", 0.49, 0.1154, 0.7603], ["Si", "1a", 0.1273, 0.4497, 0.9375], ["Si", "1a", 0.2167, 0.4541, 0.5251], ["Si", "1a", 0.3214, 0.6655, 0.1835], ["Si", "1a", 0.4088, 0.666, 0.7739], ["Si", "1a", 0.6247, 0.4597, 0.4364], ["Si", "1a", 0.7077, 0.4563, 0.0243], ["Si", "1a", 0.8278, 0.6564, 0.69], ["Si", "1a", 0.9117, 0.6594, 0.2754], ["O", "1a", 0.2124, 0.235, 0.0065], ["O", "1a", 0.2283, 0.2297, 0.514], ["O", "1a", 0.259, 0.8849, 0.2486], ["O", "1a", 0.2751, 0.8788, 0.7557], ["O", "1a", 0.6789, 0.2399, 0.5007], ["O", "1a", 0.6783, 0.2424, 0.0104], ["O", "1a", 0.8094, 0.8721, 0.758], ["O", "1a", 0.8081, 0.8835, 0.2683], ["N", "1a", 0.1119, 0.6164, 0.11], ["N", "1a", 0.2774, 0.4962, 0.7453], ["N", "1a", 0.3916, 0.5057, 0.3611], ["N", "1a", 0.493, 0.6256, 0.9934], ["N", "1a", 0.6143, 0.6196, 0.6159], ["N", "1a", 0.7703, 0.5031, 0.2432], ["N", "1a", 0.8944, 0.4907, 0.8647], ["N", "1a", 0.9963, 0.6099, 0.4949]], "relaxed_in": "r²SCAN", "starting_structure": "a calculated one from the Materials Project"}, "ground_state": {"method": "r²SCAN", "program": "our DFT code", "energy_above_hull_meV_per_atom": 0, "band_gap_eV": 0.65, "magnetic_order": "ferromagnetic", "kind_of_order_is_decided_in_this_method": false}, "notes_on_the_results": {"notes": ["Both edges belong to the majority spin.", "The remaining notes are on the crystal's structure and ground state.", "The magnetic order is undecided, since the lowest states are too close to rank with confidence.", "The gap depends on the order: in r²SCAN and on the same k-points, another state, with opposed spins and no net moment, has a gap that is 0.13 eV wider."]}, "run_times": {"this_property": ["Our DFT code, HSE06 single point with band energies (28 atoms, 3×3×3 k-mesh, bands at 7 k-points, spin-polarised): 1.9 min on 16 vCPUs (AMD EPYC)."]}}